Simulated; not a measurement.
{"formula": "SiO2", "space_group": "P4_32_12", "property": "vacancy", "of": {"defect": "Si vacancy", "charge": 0}, "method": {"name": "r²SCAN supercell, relaxed in a fixed cell", "program": "dft", "known_error": "In 25 pure metals the vacancy's energy was 0.3 eV from the measured one on average and up to 1.1 eV off, and five vacancies other than O's in compounds with a gap were 0.2 to 1.1 eV too low; no alloy or metallic compound was checked, and of magnetic compounds only two oxides, whose O vacancies were 0.3 and 0.9 eV too high."}, "notes": ["Only the neutral defect was calculated, though in a crystal with a gap a charged one may cost less.", "An element's sites are numbered in the order in which the structure lists them.", "The remaining notes are on the crystal's structure and ground state.", "A real form can lie above another if it is made at high pressure or temperature. DFT can also misrank two forms, as r²SCAN puts rutile above anatase, and hcp Co above bcc.", "The gap in r²SCAN is typically 20 to 30% too narrow, by our tests."], "caution": "The crystal's structure or ground state is in some doubt; see the notes after the results.", "values": {"formation_energy_with_its_atom_put_in_its_element_eV": null, "element_as": null, "change_of_net_moment_muB": null}, "structure": {"cell": {"a": 7.528, "c": 8.642}, "sites": [["Si", "4a", 0.085, 0.085, 0], ["Si", "8b", 0.1194, 0.675, 0.9991], ["O", "8b", 0.0577, 0.3752, 0.4042], ["O", "8b", 0.1191, 0.8835, 0.4522], ["O", "8b", 0.136, 0.2058, 0.147]], "relaxed_in": "r²SCAN", "starting_structure": "a measured one from the Crystallography Open Database"}, "ground_state": {"method": "r²SCAN", "program": "dft", "energy_above_hull_meV_per_atom": 11, "magnetic_order": "none"}, "notes_on_the_results": {"notes": ["Its energy isn't settled. Of the 25 atoms over 5.0 Å away, it moves 4 by more than the 0.5 Å that is allowed. The largest such move is O's 0.98 Å, so the supercell may be too small for it, or the crystal unstable. In a supercell of 72 atoms that repeats every 10.6 Å, the calculation gave 13.28 eV for the vacancy on Si1, against Si (space group Fd-3m). A lone vacancy's energy in this crystal may be very different, so nothing here counts as a value. A learned potential (PET-OMat) gave DFT its first guess. Six further starting structures for DFT, on one of the sites, had a new bond or two between the vacancy's anions. Those gave no clearly lower form.", "The remaining notes are on the crystal's structure and ground state.", "The crystal lies 11 meV per atom above another structure of this formula, a measured one (COD 9005017) in space group P3_221."]}, "run_times": {"this_property": ["The learned potential PET-OMat, relaxations of a supercell with a vacancy (71 atoms, 2 defect positions): 3.2 min on 16 vCPUs (Intel Xeon).", "r²SCAN relaxation in a fixed cell, 9 runs (2×2×2 k-mesh): from 30 s (71 atoms, 9 steps) to 2.0 min (71 atoms, 29 steps) on 16 vCPUs, summing to 8.1 min.", "r²SCAN single point, 20 runs: from 17 s (71 atoms, 2×2×2 k-mesh) to 34 s (71 atoms, 2×2×2 k-mesh, spin-polarised) on 16 vCPUs (AMD EPYC), summing to 8.3 min.", "r²SCAN single point, 2 runs (36 atoms): 17 s (16 k-points) and 23 s (32 k-points) on 4 vCPUs (AMD EPYC).", "Together these used 5.3 vCPU-hours.", "Its runs, timed or not, include those on the perfect crystal, but not any shared ones behind its element's energy."]}}